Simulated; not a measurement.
{"formula": "GeSe2", "space_group": "I-42d", "property": "a calculation that gave no result", "of": {"calculation": "a search for hops in a learned potential", "settings": {"ion": "Se", "by": "interstitial"}}, "method": {"name": "a search for hops in a learned potential, for the crystal as relaxed in r²SCAN+rVV10", "program": "UPET 0.3.1, and the DFT code"}, "notes": ["The remaining notes are on the crystal's structure and ground state.", "The gap in r²SCAN+rVV10 is typically 20 to 30% too narrow, by our tests."], "structure": {"cell": {"a": 5.796, "c": 9.631}, "sites": [["Ge", "4a", 0, 0, 0], ["Se", "8d", 0.2475, 0.25, 0.125]], "relaxed_in": "r²SCAN+rVV10", "starting_structure": "a calculated one from the Materials Project"}, "ground_state": {"method": "r²SCAN+rVV10", "program": "dft", "energy_above_hull_meV_per_atom": 0, "magnetic_order": "none"}, "notes_on_the_results": {"notes": ["No barrier is given for interstitial Se, since the search in the learned potential failed to reach the saddle of a hop that may decide the barrier, and a second search, in PET-OMat, gave no sound path either. So DFT had no sound path to calculate. The search ran in the learned potential PET-MAD, in a supercell of 48 atoms that repeats every 11.6 Å, with the crystal's lattice held. The interstitial and its saddles were then relaxed again in a cell of 288 atoms (20.7 Å), whose energies are given. The potential has no notion of charge. The interstitial is a pair of Se atoms 2.34 Å apart that share one Se site. Energies are counted from the interstitial's lowest form. The lowest hops are one in which 3 atoms move together, by 2.39, 1.18 and 1.18 Å, with its saddle at 0.99 eV; one in which 3 atoms move together, by 3.72, 1.18 and 1.18 Å, at 1.61 eV in the smaller cell. A saddle that is given only for the smaller cell couldn't be followed into the larger. Of 6 candidate hops, 2 were followed to a saddle. As the potential relaxes them, without DFT, the hops that it followed to a saddle cross the crystal in all three directions at 0.99 eV, which is at best an upper limit. That figure doesn't count as a value. Halfway along, and roughly relaxed by the potential in the smaller cell, one hop whose saddle wasn't reached lies at 0.87 eV. The search broke down there, so that is no result. Its band had its highest image at 7.68 eV when given up, which is no result either. The search was then repeated with PET-OMat as the potential. As the potential relaxes them, without DFT, the hops that it followed to a saddle cross the crystal along c at 0.67 eV, which fails a check and may be far off. That figure doesn't count as a value. Halfway along, and roughly relaxed by the potential in the smaller cell, one hop whose saddle wasn't reached lies at 0.90 eV. The search broke down there, so that is no result. Its band had its highest image at 2.64 eV when given up, which is no result either. Every barrier, place, length and energy here, but the perfect crystal's, comes from structures that the learned potential relaxed and DFT didn't. Fixed settings of the search for hops, unless a run says otherwise: BFGS relaxes the defect's forms to 0.015 eV/Å or for 150 steps, whichever comes first. A band starts with 5 to 9 images between its ends, and has springs of 1 eV/Å² and the improved tangent. FIRE moves it to 0.3 eV/Å or for 25 steps, and then, with its top image climbing and looser limits for the others, to 0.04 eV/Å or for 80 steps. A band that passes a resting place is split there. A top image that hasn't settled is then moved on its own, by BFGS. A hop is given up if its ends relax to other places, if over 0.12 eV/Å is left on its top image, or if an atom jumps over 2.2 Å between images. In a larger cell BFGS relaxes each form and saddle to 0.01 eV/Å or for 110 steps, with a saddle kept from moving along its band. Any band still running 120 minutes into the search is stopped, and so is any relaxation at 180 minutes. Within one search, any second potential only recalculates the energies, with no atom moved, and its figures aren't given here."]}, "run_times": {"this_calculation": ["The learned potential PET-MAD, relaxations and nudged elastic bands for an interstitial's hops (49 atoms, at least 2 paths, minima and saddles relaxed again with 289 atoms): 32 min on 16 vCPUs (AMD EPYC).", "The learned potential PET-OMat, relaxations and nudged elastic bands for an interstitial's hops (49 atoms, at least 7 paths, minima and saddles relaxed again with 289 atoms): 30 min on 16 vCPUs (AMD EPYC).", "Together these used 17 vCPU-hours."]}}